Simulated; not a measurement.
{"formula": "Sr2Pt4AuAs3", "space_group": "P-4m2", "property": "Bader charges", "method": {"name": "r²SCAN, with Bader's analysis of the density", "program": "our DFT code", "known_error": "In our tests on over 100 crystals, our DFT code's and VASP's mean charges of an element differed by 0.01 e in the median, and by about 0.3 e at most, in perchlorates, where our DFT code's match a calculation with all the electrons."}, "notes": ["Sites are numbered by element in the order of the structure's list, and are given only where an element's atoms differ by 0.05 e or more.", "A Bader charge is not an oxidation state: in a salt it's usually smaller, and in an alloy it also counts how the atoms share the space.", "Our own script averages the atoms' charges, and gives any maximum of the density on a bond between two like atoms of a non-metal or metalloid to those atoms.", "Electrons between the atoms, as in an electride, count as an atom's unless the density has a maximum there.", "The values leave out spin–orbit coupling."], "structure": {"cell": {"a": 4.525, "c": 9.948}, "sites": [["Sr", "2g", 0, 0.5, 0.2541], ["Pt", "1a", 0, 0, 0], ["Pt", "1b", 0.5, 0.5, 0], ["Pt", "2g", 0, 0.5, 0.6365], ["Au", "1c", 0.5, 0.5, 0.5], ["As", "1d", 0, 0, 0.5], ["As", "2g", 0, 0.5, 0.8791]], "relaxed_in": "r²SCAN", "starting_structure": "a calculated one from the Alexandria database"}, "values": {"mean_charges_e": {"Sr": 1.46, "Pt": -0.64, "Au": -0.34, "As": -0.01}, "charges_of_unlike_sites_e": {"Pt1": -0.59, "Pt2": -0.6, "Pt3": -0.69, "As1": -0.14, "As2": 0.06}, "mean_basin_volumes_Å3": {"Sr": 17.8, "Pt": 22.9, "Au": 21.1, "As": 18.5}}, "ground_state": {"method": "r²SCAN", "program": "our DFT code", "energy_above_hull_meV_per_atom": 106, "magnetic_order": "none"}, "run_times": {"this_property": ["Our DFT code, r²SCAN single point with Bader charges (10 atoms, 432 k-points): 31 s on 4 vCPUs (Intel Xeon)."]}}